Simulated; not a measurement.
{"material": "amorphous Hf₆₂Si₃₈ oxide", "nominal_atomic_percent": {"Hf": 20.67, "O": 66.67, "Si": 12.67}, "how_its_cells_were_made": "The learned potential PET-MAD-S 1.6 cooled 6 melts of about 102 atoms (starting temperature 4100 to 4500 K) at 90 to 99 K/ps, with its pressure corrected to DFT's, to 45% of their starting temperature, and then to 300 K in a few ps. VASP, in r²SCAN+rVV10 without spin, then relaxed each glass's atoms and volume at 0 K. Springs kept the hot anions from pairing. So fast a quench leaves more disorder than a real glass has, and the composition may really crystallise or unmix.", "cell": "Number 5 of 6. One cell's values scatter about the glass's.", "atoms_in_the_cell": {"Hf": 21, "O": 66, "Si": 12}, "structure": {"method": "A learned potential's quench, last relaxed in r²SCAN+rVV10 by our DFT code.", "cubic_cell_side_angstrom": 10.661, "positions_angstrom": {"Hf": [[3.46, 1.41, 5.98], [5.96, 1.1, 3.91], [9.82, 7.73, 0.42], [8.15, 8.0, 6.64], [0.37, 5.98, 5.23], [3.55, 4.55, 4.1], [8.96, 3.49, 7.14], [5.53, 7.35, 3.91], [10.12, 0.51, 1.15], [10.56, 4.6, 2.26], [5.77, 6.21, 0.59], [6.93, 9.45, 1.78], [0.46, 8.36, 8.03], [7.95, 10.32, 9.35], [1.84, 3.73, 7.3], [2.31, 9.82, 0.28], [1.99, 7.35, 2.67], [9.69, 0.41, 5.45], [7.53, 5.03, 4.01], [5.56, 4.04, 6.57], [0.43, 0.88, 8.4]], "O": [[7.73, 1.09, 5.22], [0.33, 7.26, 9.6], [5.13, 8.92, 7.96], [8.94, 9.14, 5.07], [2.63, 8.05, 1.0], [6.38, 5.09, 9.69], [7.6, 4.33, 5.95], [4.1, 9.96, 10.14], [10.23, 2.28, 4.91], [5.61, 8.03, 1.92], [4.79, 2.89, 5.01], [3.61, 3.33, 2.58], [6.48, 0.99, 9.72], [0.23, 6.47, 1.57], [2.47, 5.55, 5.97], [0.65, 3.05, 8.85], [4.33, 4.98, 0.82], [1.59, 0.76, 4.46], [2.16, 3.13, 5.06], [9.61, 5.24, 4.12], [1.51, 5.35, 3.54], [6.9, 2.42, 7.36], [7.35, 7.0, 4.99], [9.5, 0.84, 9.81], [8.77, 4.52, 8.76], [2.8, 7.74, 7.38], [2.35, 0.3, 1.93], [8.66, 1.56, 2.02], [8.61, 9.79, 0.61], [3.17, 10.18, 6.58], [8.64, 8.2, 2.5], [7.49, 10.24, 7.29], [0.34, 9.35, 0.95], [2.53, 8.99, 3.69], [9.18, 8.82, 8.54], [7.57, 6.67, 7.92], [6.48, 5.89, 2.58], [5.39, 5.25, 4.79], [1.77, 1.67, 7.15], [0.03, 4.43, 6.53], [0.79, 2.78, 2.72], [5.43, 0.67, 6.03], [0.22, 7.75, 3.95], [10.1, 7.23, 6.56], [3.73, 6.48, 3.33], [5.95, 0.7, 1.69], [4.35, 2.3, 0.21], [2.37, 5.28, 8.45], [6.55, 9.06, 10.23], [1.37, 9.84, 9.09], [6.81, 2.97, 0.72], [4.69, 7.31, 9.99], [1.08, 1.33, 10.62], [8.18, 6.61, 10.55], [9.47, 1.55, 7.26], [4.76, 5.73, 7.31], [10.28, 3.56, 0.55], [6.5, 9.83, 3.68], [6.87, 2.93, 3.37], [3.98, 0.62, 3.98], [10.08, 10.34, 3.3], [0.13, 10.12, 6.84], [2.17, 3.75, 0.35], [3.85, 3.08, 7.27], [8.54, 4.28, 2.22], [4.69, 8.2, 5.5]], "Si": [[7.77, 5.71, 9.22], [5.06, 8.8, 9.58], [3.65, 3.56, 0.98], [5.85, 1.7, 0.34], [6.89, 0.96, 6.64], [4.0, 8.84, 6.79], [3.22, 6.13, 7.4], [2.62, 10.56, 3.44], [0.89, 2.97, 10.46], [9.64, 8.78, 3.63], [1.01, 2.3, 4.22], [7.77, 2.88, 2.0]]}}, "density": {"method": "The volume that VASP's r²SCAN+rVV10 gave after the learned potential's quench.", "known_error": "It was 4% from the measured density (root mean square) in 45 oxide glasses and dense films.", "g_per_cm3": 7.05}, "thermal_conductivity": {"method": "Calculated by the harmonic theory of Allen and Feldman, in r²SCAN+rVV10 without spin, by our plane-wave PAW DFT code. That relaxed the cell's atoms again at its volume, to 0.003 eV/Å, and found its force constants by perturbation theory, at 500 eV and Γ. They were interpolated to 4×4×4 wavevectors, with the long-ranged forces of the Born charges. A mode's diffusivity sums its couplings to the others by the heat flux, and we gave that sum's delta function a Gaussian's standard deviation of 1.3 meV, which is four spacings of the lower half of the modes. The modes have Bose–Einstein statistics, and the structure is frozen at every temperature. Anharmonicity, the long free paths of sound waves, any electrons' heat and a film's interfaces are left out.", "known_error": "It usually reads low, and it failed its check on films. For about 55 bulk oxide glasses at room temperature, it gave a median 0.8 of the measured value, and 0.65 to 1.1 for eight in ten. About a quarter of those were measured as diffusivities, which we multiplied by our own heat capacities. For 19 oxide and nitride films the median was 0.8 too, but that range was 0.5 to 1.6, and it predicted the changes between one laboratory's films no better than assuming none. In–Zn and In–Ga–Zn oxides read 0.45 to 0.75, and no oxide of Hf or Zr could be checked. Other temperatures are nearly unchecked, and the cold values can be much lower still, as Si₃N₄'s was at 100 K.", "cautions": ["Some of these results are doubtful; see the notes after them."], "at_300_k_w_per_m_k": 0.7, "along_x_y_and_z_at_300_k_w_per_m_k": [0.695, 0.717, 0.688], "by_temperature_w_per_m_k": {"100 K": 0.354, "150 K": 0.48, "200 K": 0.576, "250 K": 0.647, "300 K": 0.7, "400 K": 0.77, "500 K": 0.811, "600 K": 0.838}, "notes_on_the_results": {"cautions": ["In this cell, some interpolated modes away from Γ are imaginary, and are left out."]}}, "dielectric_response": {"method": "Perturbation theory in r²SCAN+rVV10 by our DFT code, on a shifted 2×2×2 mesh, with the ions' part from the harmonic modes at Γ. One soft mode can dominate that part in a cell.", "known_error": "These weren't themselves checked against measurements. In 356 oxide cells both constants were a median 2% above those of a method in VASP, whose static constant erred by about 25% against measured oxides. That one was 1.6 to 1.8 times too high for five of nine films with much La or Zr, and only 0.4 to 0.6 of the four highest measured constants, those of Nb₂O₅, SrTa₂O₆, LaLuO₃ and a bismuth borate.", "electronic_dielectric_constant": 3.63, "static_dielectric_constant": 15.8, "mean_born_charges_e": {"Hf": 4.79, "O": -2.16, "Si": 3.5}}, "run_times": ["r²SCAN+rVV10 relaxation, perturbation theory with a field and Allen–Feldman sums in our DFT code (99 atoms): 702 s on 16 vCPUs (AMD EPYC)."]}